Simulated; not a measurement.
{"material": "amorphous Ta₅₄Ti₃₆Bi₁₀ oxide", "nominal_atomic_percent": {"Bi": 3.11, "O": 68.94, "Ta": 16.77, "Ti": 11.18}, "how_its_cells_were_made": "The learned potential PET-MAD-S 1.6 cooled 6 melts of about 100 atoms (starting temperature 4000 to 4400 K) at 87 to 97 K/ps, with its pressure corrected to DFT's, to 45% of their starting temperature, and then to 300 K in a few ps. VASP, in r²SCAN+rVV10 without spin, then relaxed each glass's atoms and volume at 0 K. Springs kept the hot anions from pairing. So fast a quench leaves more disorder than a real glass has, and the composition may really crystallise or unmix.", "cells": 6, "density": {"method": "The volume that VASP's r²SCAN+rVV10 gave after the learned potential's quench.", "known_error": "It was 4% from the measured density (root mean square) in 45 oxide glasses and dense films.", "g_per_cm3": 6.81}, "thermal_conductivity": {"method": "Calculated by the harmonic theory of Allen and Feldman, in r²SCAN+rVV10 without spin, by our plane-wave PAW DFT code. That relaxed each cell's atoms again at its volume, to 0.003 eV/Å, and found its force constants by perturbation theory, at 500 eV and Γ. They were interpolated to 4×4×4 wavevectors, with the long-ranged forces of the Born charges. A mode's diffusivity sums its couplings to the others by the heat flux, and we gave that sum's delta function a Gaussian's standard deviation of 1.1 meV, which is four spacings of the lower half of the modes. The modes have Bose–Einstein statistics, and the structure is frozen at every temperature. Anharmonicity, the long free paths of sound waves, any electrons' heat and a film's interfaces are left out.", "known_error": "It usually reads low, and it failed its check on films. For about 55 bulk oxide glasses at room temperature, it gave a median 0.8 of the measured value, and 0.65 to 1.1 for eight in ten. About a quarter of those were measured as diffusivities, which we multiplied by our own heat capacities. For 19 oxide and nitride films the median was 0.8 too, but that range was 0.5 to 1.6, and it predicted the changes between one laboratory's films no better than assuming none. In–Zn and In–Ga–Zn oxides read 0.45 to 0.75, and no oxide of Hf or Zr could be checked. Other temperatures are nearly unchecked, and the cold values can be much lower still, as Si₃N₄'s was at 100 K.", "numerical_tests": "In tests on three to fourteen oxide cells each, other k-points, a higher cutoff or HSE06 moved the value at 300 K by under 2%. Twice the atoms moved Al₂O₃'s by 2%, and SiO₂'s by −1 ± 8%. VASP's force constants, with our own sum, agreed within 3% in two cells.", "cautions": ["Some of these results are doubtful; see the notes after them."], "at_300_k_w_per_m_k": 0.77, "its_standard_error_over_the_cells": 0.02, "by_cell_at_300_k_w_per_m_k": {"1": 0.849, "2": 0.791, "3": 0.715, "4": 0.78, "5": 0.695, "6": 0.792}, "thermal_diffusivity_at_300_k_mm2_per_s": 0.326, "by_temperature_w_per_m_k": {"100 K": 0.369, "150 K": 0.518, "200 K": 0.629, "250 K": 0.71, "300 K": 0.77, "400 K": 0.848, "500 K": 0.893, "600 K": 0.921}, "notes_on_the_results": {"cautions": ["In cell 3, some interpolated modes away from Γ are imaginary, and are left out."]}}, "minimum_thermal_conductivity": {"method": "Cahill and Pohl's formula, for comparison, with the speeds of sound from Voigt's averages of VASP's r²SCAN+rVV10 elastic constants. For those a learned potential proposed how the ions follow a strain.", "known_error": "For about 75 oxides and nitrides, the value at 300 K was a median 1.0 times the measured one, and 0.7 to 1.6 for eight in ten. Such cells' Young's moduli average about a fifth under the measured ones, so the speeds are probably a tenth low.", "longitudinal_and_transverse_speeds_km_per_s": [4.13, 2.32], "at_300_k_w_per_m_k": 0.82, "at_high_temperature_w_per_m_k": 0.88}, "thermodynamics": {"method": "Our harmonic sums over the same r²SCAN+rVV10 modes of our DFT code, at constant volume.", "known_error": "They weren't checked against measurements. They leave out anharmonicity, expansion, the glass transition and the configurational entropy.", "heat_capacity_j_per_g_k": {"100 K": 0.145, "150 K": 0.217, "200 K": 0.273, "250 K": 0.315, "300 K": 0.347, "400 K": 0.388, "500 K": 0.413, "600 K": 0.427}, "vibrational_entropy_at_300_k_j_per_k_and_mole_of_atoms": 19.9, "zero_point_energy_mev_per_atom": 71.0}, "vibrations": {"method": "Our sums over the same harmonic r²SCAN+rVV10 modes and Allen–Feldman diffusivities of our DFT code, with the cells pooled. A participation ratio is 1 where all atoms share a mode's energy equally.", "known_error": "They weren't checked against measurements. In four cells of various glasses, VASP's wavenumbers agreed within about 5 cm⁻¹ (root mean square). So small a cell describes the lowest band poorly, and overstates a localised mode's participation ratio.", "columns": ["per cent of the modes", "their mean diffusivity in mm²/s", "per cent of the conductivity at 300 K", "their mean participation ratio at Γ", "per cent of the infrared intensity at Γ, by the Born charges of every cell"], "by_wavenumber_per_cm": {"0 to 50": [2.4, 0.664, 6.4, 0.15, 0.2], "50 to 100": [8.3, 0.409, 13.8, 0.2, 0.9], "100 to 150": [8.0, 0.349, 11.2, 0.31, 1.9], "150 to 200": [8.4, 0.324, 10.6, 0.4, 3.6], "200 to 250": [8.6, 0.328, 10.6, 0.42, 5.6], "250 to 300": [8.1, 0.338, 9.9, 0.42, 7.1], "300 to 350": [7.6, 0.324, 8.3, 0.4, 9.3], "350 to 400": [6.7, 0.288, 6.1, 0.36, 7.3], "400 to 450": [6.6, 0.257, 5.1, 0.33, 7.4], "450 to 500": [6.1, 0.238, 4.0, 0.31, 7.8], "500 to 550": [5.2, 0.244, 3.2, 0.27, 9.8], "550 to 600": [4.2, 0.255, 2.4, 0.24, 11.0], "600 to 650": [4.5, 0.264, 2.4, 0.25, 8.5], "650 to 700": [4.2, 0.245, 1.9, 0.24, 8.3], "700 to 750": [2.1, 0.218, 0.8, 0.21, 3.9], "750 to 800": [1.6, 0.357, 0.8, 0.24, 1.8], "800 to 850": [2.2, 0.361, 1.0, 0.21, 1.7], "850 to 900": [2.2, 0.325, 0.8, 0.21, 2.0], "900 to 950": [1.8, 0.21, 0.4, 0.14, 1.2], "950 to 1000": [1.1, 0.109, 0.1, 0.09, 0.6]}}, "dielectric_response": {"method": "Perturbation theory in r²SCAN+rVV10 by our DFT code, on a shifted 2×2×2 mesh, with the ions' part from the harmonic modes at Γ. One soft mode can dominate that part in a cell, so these are medians over every cell.", "known_error": "These weren't themselves checked against measurements. In 356 oxide cells both constants were a median 2% above those of a method in VASP, whose static constant erred by about 25% against measured oxides. That one was 1.6 to 1.8 times too high for five of nine films with much La or Zr, and only 0.4 to 0.6 of the four highest measured constants, those of Nb₂O₅, SrTa₂O₆, LaLuO₃ and a bismuth borate.", "electronic_dielectric_constant": 4.96, "static_dielectric_constant": 28.3, "mean_born_charges_e": {"Bi": 4.58, "O": -2.62, "Ta": 6.46, "Ti": 5.12}}, "run_times": ["r²SCAN+rVV10 relaxation, perturbation theory with a field and Allen–Feldman sums in our DFT code, 6 runs (99 to 103 atoms): 476 to 702 s each on 16 vCPUs (AMD EPYC)."]}